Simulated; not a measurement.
{"formula": "Rb2MnVF6", "space_group": "Fm-3m", "property": "magnetic ground state among collinear orders", "method": {"name": "r²SCAN+U (U = 1.7 eV on Mn and 1 eV on V)", "program": "dft", "known_error": "On oxides and halides with a U in our tests, it told rightly whether a magnet has a net moment or is an antiferromagnet in 158 of 184, missed measured ordered moments by 0.3 μB on average, and gave an order to 10 of 11 that really have none. Its competing phases and elements may have used any of our builds. Put on one zero, their energies agreed within 0.13 meV per atom in nine of ten, but about one magnetic run in fifty ended in another state."}, "notes": ["The moments are spins alone, and a site's is that within a sphere whose radius is about 0.4 of its atom's shortest bond.", "In our tests on five chlorides and bromides, the gap in r²SCAN with a U was up to 1.5 eV too narrow. We have tested no fluoride, whose gap may be several eV too narrow."], "caution": "Some of these results are doubtful; see the notes after them.", "values": {"magnetic_order": "ferrimagnetic", "kind_of_order_is_decided_in_this_method": true, "net_moment_μB_per_formula_unit": 2.0, "magnetisation_T": 0.16, "site_moments_μB": {"Mn": 4.26, "V": -2.27}, "list_of_orders": [{"order": "the ground state's order (spins opposed in all of the Mn–V pairs at 4.21 Å)", "energy_meV_per_magnetic_atom": -2.0}, {"order": "spins opposed in 2/3 of the Mn–V pairs at 4.21 Å", "energy_meV_per_magnetic_atom": -1.5}, {"order": "spins opposed in half of the Mn–V pairs at 4.21 Å", "energy_meV_per_magnetic_atom": -1.3}, {"order": "spins opposed in 1/3 of the Mn–V pairs at 4.21 Å", "energy_meV_per_magnetic_atom": -0.8}, {"order": "parallel spins", "energy_meV_per_magnetic_atom": 0}]}, "structure": {"cell": {"a": 8.425}, "sites": [["Rb", "8c", 0.25, 0.25, 0.25], ["Mn", "4a", 0, 0, 0], ["V", "4b", 0.5, 0.5, 0.5], ["F", "24e", 0.2513, 0, 0]], "relaxed_in": "r²SCAN+U (U = 1.7 eV on Mn and 1 eV on V)", "starting_structure": "a calculated one from the Alexandria database"}, "ground_state": {"method": "r²SCAN+U", "program": "dft", "energy_above_hull_meV_per_atom": 2}, "notes_on_the_results": {"notes": ["By their coarse meshes of k-points, the list's energies can be several meV off.", "Spins are opposed in all of the Mn–V pairs at 4.21 Å and in none of the Mn–Mn pairs at 5.96 Å. The pairs that F bridges at over 140° are Mn–F–V at 4.21 Å (180°), all opposed.", "This is the lowest state found from six collinear starts. The list's distances and energies, per Mn or V atom, are from rougher runs with fewer k-points, on the structure relaxed from parallel spins. With the full k-points, and relaxed only where that promised a gain, this state lies 2.0 meV per Mn or V atom below parallel spins. Relaxing this order promised next to no gain, so its structure is the one to which the parallel start relaxed. The list leaves out further states, from −0.5 up."]}}